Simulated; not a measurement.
{"formula": "LaNb2N3", "space_group": "Immm", "property": "electric field gradients and quadrupole couplings", "method": {"name": "r²SCAN", "program": "dft", "known_error": "In our tests on 74 crystals, 83 quadrupole couplings of various elements lay typically 10% from the measured ones, and within 25% four times in five, though small ones can be far off."}, "notes": ["The gradients are for atoms at rest. Vzz is the tensor's principal value of largest size. A coupling is the size of eQVzz/h, for the isotope's tabulated quadrupole moment Q (Stone, IAEA, INDC(NDS)-0833, 2021). A site's number counts its element's sites in the structure's order."], "caution": "Some of these results are doubtful; see the notes after them.", "values": {"sites": {"La": {"Vzz_1e21_V_per_m2": 4.84, "asymmetry": 0.47, "isotope": "139La", "quadrupole_coupling_size_MHz": 24.1, "highest_NQR_line_MHz": 5.05}, "Nb": {"Vzz_1e21_V_per_m2": 9.19, "asymmetry": 0.11, "Vzz_axis": "along a", "isotope": "93Nb", "quadrupole_coupling_size_MHz": 71.1, "highest_NQR_line_MHz": 11.8}, "N1": {"Vzz_1e21_V_per_m2": 0.91, "asymmetry": 0.16, "isotope": "14N", "quadrupole_coupling_size_MHz": 0.451, "highest_NQR_line_MHz": 0.357}, "N2": {"Vzz_1e21_V_per_m2": 1.56, "asymmetry": 0.96, "isotope": "14N", "quadrupole_coupling_size_MHz": 0.77, "highest_NQR_line_MHz": 0.763}}}, "structure": {"cell": {"a": 3.337, "b": 4.274, "c": 11.083}, "sites": [["La", "2a", 0, 0, 0], ["Nb", "4i", 0, 0, 0.312], ["N", "2c", 0.5, 0.5, 0], ["N", "4j", 0.5, 0, 0.1833]], "relaxed_in": "r²SCAN", "starting_structure": "a calculated one from the Alexandria database"}, "ground_state": {"method": "r²SCAN", "program": "dft", "energy_above_hull_meV_per_atom": 23, "magnetic_order": "none"}, "notes_on_the_results": {"notes": ["By Löwdin's projections, Nb's d orbitals hold 3.84 electrons, and dxy + dx²−y² − (dxz + dyz)/2 − dz² is −0.13, with z along the axis of Vzz. These counts move charge from anions to cations, so they compare only between sites with like neighbours, and to about 0.03 electron. A positive imbalance makes Vzz more positive, but uneven p orbitals, which aren't counted, often outweigh it.", "At La, N1 and N2, a coarser mesh of k-points may change the gradient by up to a quarter, or by 0.04 × 10²¹ V/m² where it is small.", "Where the asymmetry is near 1, Vzz's sign and axis say little."]}, "run_times": {"this_property": ["r²SCAN single point with electric field gradients, 2 runs (6 atoms): 8 s (2,560 k-points) and 13 s (5,400 k-points) on 16 vCPUs (AMD EPYC).", "r²SCAN single point (6 atoms, 1,125 k-points): 16 s on 4 vCPUs (AMD EPYC).", "Together these used 6.7 vCPU-minutes."]}}